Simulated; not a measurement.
{"formula": "Ca2Ge", "space_group": "Pnma", "property": "point defect", "of": {"defect": "Ge vacancy"}, "method": {"name": "r²SCAN supercell at one k-point, searched from several starting structures in PBEsol, corrected for its size, and set against HSE06's band edges", "program": "VASP 6.6.1, with our DFT code for the band edges and the permittivity, and pydefect 0.10.1 for the correction", "known_error": "Seven anion vacancies' levels were 0.6 eV from measured ones on average; formation energies were 0.5 eV off for Schottky and Frenkel pairs, nearly all in halides, and a like calculation of neutral oxygen vacancies was 0.8 eV off."}, "notes": ["Charges from +4 to 0 were calculated, in a supercell of 48 atoms whose images lie 11.8 Å apart. There, at one mean-value k-point, away from Γ, VASP relaxed ten defect structures with PBEsol, and then, with r²SCAN, the best at each charge that the defect held. A relaxation stops, often at its first step in the second functional, once it is predicted to gain under 4 meV more in the first or 8 meV in the second, and that gain is counted. One that runs out of steps may have up to 50 meV left. The size correction (after Kumagai and Oba) uses a static permittivity of 23 to 27 by axis."], "caution": "Some of these results are doubtful; see the notes after them.", "structure": {"cell": {"a": 7.654, "b": 4.832, "c": 9.015}, "sites": [["Ca", "4c", 0.0188, 0.25, 0.1768], ["Ca", "4c", 0.1531, 0.25, 0.5757], ["Ge", "4c", 0.2536, 0.25, 0.8966]], "relaxed_in": "r²SCAN", "starting_structure": "a calculated one from the Materials Project"}, "values": {"host_band_gap_eV": 0.74, "stable_charges": [2, 1, 0], "further_charges_may_be_stable": true, "transition_levels": [{"charges": "+2/+1", "above_valence_band_eV": 0.35, "below_conduction_band_eV": 0.39}, {"charges": "+1/0", "above_valence_band_eV": 0.58, "below_conduction_band_eV": 0.16}], "formation_energy_with_fermi_level_at_valence_band_top_eV": {"+3": 0.4, "+2": 0.03, "+1": 0.38, "0": 0.96}, "formation_energy_with_fermi_level_in_mid_gap_eV": 0.75, "growth_for_these_energies": {"favours_the_defect": "most", "chemical_potentials_from_elements_at_0_K_eV": {"Ge": -2.17}, "in_equilibrium_with": ["elemental Ca"]}, "opposite_growth": {"chemical_potentials_from_elements_at_0_K_eV": {"Ge": -0.85}, "in_equilibrium_with": ["solid CaGe from the Materials Project"], "adds_to_formation_energy_eV": 1.31}, "unpaired_electrons": {"+2": 0, "+1": 1, "0": 2}, "capture_of_a_carrier": {"charge_before": 2, "captures": "electron", "zero_phonon_line_eV": 0.39, "relaxation_energy_eV": 0.18, "mean_phonon_energy_meV": 22, "huang_rhys_factor": 8.3, "classical_barrier_to_nonradiative_capture_eV": 0.06, "emission_peak_if_radiative_eV": null, "emission_width_at_300_K_eV": null}}, "ground_state": {"method": "r²SCAN", "program": "our DFT code", "energy_above_hull_meV_per_atom": 0, "magnetic_order": "none"}, "notes_on_the_results": {"notes": ["Aligned by the mean electrostatic potential, HSE06's valence-band top lies 0.06 eV below r²SCAN's, and its conduction-band bottom 0.08 eV above r²SCAN's, whose gap is 0.60 eV with the supercell's settings. Unless it is said below, a deep level stays put while those edges move, so its depth changes by that edge's shift.", "At a charge of +2, its 9 nearest Ca (at first 2.99 to 3.58 Å away) move by up to 0.2 Å outwards and 0.1 Å inwards. At a charge of +1, with one unpaired electron and 66% of the atoms' spin on five Ca, its 9 nearest Ca (at first 2.99 to 3.58 Å away) move by up to 0.2 Å outwards and 0.1 Å inwards. At a charge of 0, with two unpaired electrons and 66% of the atoms' spin on seven Ca, its 9 nearest Ca (at first 2.99 to 3.58 Å away) move by up to 0.2 Å outwards and 0.3 Å inwards.", "At a charge of +2 the defect can capture an electron from the conduction-band bottom, which frees 0.39 eV. The atoms then move, by 1.8 amu^½ Å in mass-weighted distance, and give 0.18 eV to phonons, so the emission peaks at 0.21 eV. Of that relaxation, 0.07 eV is the correction for the cell's size, mostly for the ions' polarisation beyond it. The motion and its forces are only those within the cell. By the forces that set off that motion, the phonons' mean energy is 22 meV, and so the Huang–Rhys factor is 8.3. That makes the band 0.15 eV wide at half its height in the cold, and 0.23 eV at 300 K. The two states' parabolas cross 0.06 eV up, which is the classical barrier to capture without light. Any error in HSE06's gap passes into these energies. Stiff modes rule the phonons' mean energy, so the Huang–Rhys factor is a lower bound. By these energies so much of what the capture frees goes to phonons that it would hardly give light, so its peak and width are only for information. In our tests in GaN, this method's emission peaks were 0.15 to 0.9 eV too low.", "No run was made at a negative charge, since the search stops where PBEsol shows no level of the defect's own for more electrons, so such a state isn't ruled out.", "At a charge of +3, where it isn't stable, the last carriers may be the band's own, which only so small a cell holds near the defect. The charge +1 is stable by only 0.12 eV, which is within this method's error, so it may not be stable at all. Each charge's spin was chosen at a k-point that splits degenerate levels, and in PBEsol unless another came close there, so a higher one may be the true one.", "Another form of this crystal is 1 meV per atom lower, so this one may be unstable to a distortion that this supercell can't hold.", "The remaining notes are on the crystal's structure and ground state.", "At its size, the gap in r²SCAN is typically 20 to 40% too narrow, by our tests, and can be under half the real one."]}, "run_times": {"this_property": ["Our DFT code, r²SCAN single point (12 atoms, 45 k-points): 9 s on 4 vCPUs (AMD EPYC).", "Our DFT code, HSE06 single point with band energies (12 atoms, 54 k-points, bands at 3 k-points): 2.9 min on 16 vCPUs (AMD EPYC).", "Our DFT code, r²SCAN single point with band energies (12 atoms, 72 k-points, bands at 4 k-points): 10 s on 4 vCPUs (AMD EPYC).", "Our DFT code, r²SCAN DFPT Γ-point phonons, permittivity and Born charges with their ground state (12 atoms, 120 k-points, further k-points of its own for the field's response): 1.8 min on 16 vCPUs (AMD EPYC).", "pydefect, finite-size charge corrections, 12 runs: 2 to 3 s each on 4 vCPUs (Intel Xeon), summing to 27 s.", "Its runs, timed or not, include those on the perfect crystal, and any on an element, but not those behind its hull of competing phases."]}}